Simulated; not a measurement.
{"formula": "Re2P", "space_group": "Pnma", "property": "relaxed structure and ground state", "method": {"name": "revPBE+D3", "program": "dft", "in_general": "The crystal is relaxed with density functional theory in a plane-wave PAW code, using revPBE+D3, with spin. That is revPBE, a GGA functional, with the D3(BJ) correction for dispersion forces. DFT starts from a learned potential's guess (PET-MAD or PET-OMat) where that lies near the starting structure, and from the starting structure too where the guess goes far. A few collinear magnetic orders are tried wherever a moment survives, and the relaxation keeps the starting symmetry unless such an order lowers it. All this is at 0 K, for perfectly ordered crystals, without zero-point energy, spin–orbit coupling or a Hubbard U."}, "structure": {"cell": {"a": 5.518, "b": 2.908, "c": 9.955}, "sites": [["Re", "4c", 0.1447, 0.25, 0.2145], ["Re", "4c", 0.1747, 0.25, 0.9354], ["P", "4c", 0.0964, 0.25, 0.6015]], "relaxed_in": "revPBE+D3", "starting_structure": "a measured one from the Crystallography Open Database", "before_relaxation": {"space_group": "Pnma", "cell": {"a": 5.54, "b": 2.939, "c": 10.04}, "sites": [["Re", "4c", 0.148, 0.25, 0.215], ["Re", "4c", 0.1705, 0.25, 0.9345], ["P", "4c", 0.105, 0.25, 0.61]]}}, "values": {"volume_Å3_per_atom": 13.31, "density_g_per_cm3": 16.77, "formation_energy_eV_per_atom": -0.448, "band_gap_eV": 0.0, "magnetic_order": "none"}, "measured": ["Measured at an unlisted temperature: a = 5.540 Å, b = 2.939 Å and c = 10.040 Å (Wyckoff, Crystal Structures, volume 1, 1963; COD 9009204). The relaxed volume is 2.3% smaller. In the measured cell, the relaxed fractional coordinates put every atom within 0.10 Å of its measured place."], "notes_on_the_results": {"notes": ["Relaxed Re₂P: space group Pnma, 12 atoms in the primitive cell, 13.31 Å³ per atom, 16.77 g/cm³", "Neighbours: Re1 has 4 P (2 at 2.33 and 2 at 2.69 Å, the nearest two 77° apart) and 9 Re at 2.73 to 2.91 Å. Re2 has 3 P (1 at 2.36 and 2 at 2.54 Å) and 9 Re at 2.73 to 2.91 Å [1 more P at 3.21 Å]. P has 7 Re at 2.33 to 2.69 Å and 2 P at 2.71 Å.", "Formation energy: −0.448 eV per atom, from hcp Re (space group P6_3/mmc) and black P (space group Cmce; measured enthalpies usually start from red P or else from white P, which lies higher).", "Magnetism: no moments. No lower state came from starting with parallel spins.", "Band gap (revPBE+D3): none, so it is a metal. The density of states at the Fermi level, averaged over about 0.1 eV, is 0.44 per eV per atom."]}, "run_times": {"this_calculation": ["revPBE+D3 single point, 5 runs (12 atoms): from 8 s (210 k-points, spin-polarised, light settings) to 24 s (546 k-points) on 4 vCPUs (AMD EPYC), summing to 68 s.", "revPBE+D3 relaxation, 2 runs (12 atoms): 15 s (240 k-points, 7 steps) and 16 s (546 k-points, 5 steps) on 16 vCPUs.", "revPBE+D3 single point with band energies (12 atoms, 270 k-points, bands at 255 k-points): 15 s on 16 vCPUs (AMD EPYC).", "s-dftd3, D3 dispersion energies at several volumes (12 atoms): 2 s on 4 vCPUs (Intel Xeon).", "Together these used 17 vCPU-minutes."]}}